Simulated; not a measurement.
{"material": "amorphous Al₀.₆Er₀.₄O₁.₅ on GaN", "family": "amorphous insulators on GaN and silicon carbide", "design": {"channel": "GaN", "host": "Al", "guest": "Er", "share": 0.4, "nitrogen": 0}, "what": "one cell of amorphous Al₀.₆Er₀.₄O₁.₅", "formula": "Al26Er18O66", "method": "Quenched from the melt with the learned potential PET-MAD, which also gave the vibrations, and relaxed with its cell in r²SCAN (our DFT code). The gap with vibrations is from one snapshot, so its difference from the gap at rest is noisy. A gap is at Γ. It passes over one filled level for every 20 anions, and up to as many empty ones that are spread over fewer than ten atoms. The optical permittivity is from r²SCAN in VASP.", "check_against_measurements": {"summary": "Barriers for holes were compared with 18 photoemission values from three groups, mostly of simple oxides on GaN. A change of insulator within one group's values was 0.63 eV off, against 1.03 eV for predicting no change, but among the metal oxides alone it was hardly better than predicting no change. Barriers for electrons failed the same check (1.6 eV off, no better than no change), and oxynitrides, the interface's own dipole and the other properties are unchecked.", "properties": {"barrier for holes": {"bar": "missed, with an error in a change of 0.63 eV, where 0.5 was allowed and predicting no change gives 1.03", "least_change_taken_as_resolved": "0.65 eV"}}, "failed": {"barrier for electrons": "an error in a change of 1.63 eV, against a bar of 0.50 and 1.60 for predicting no change"}}, "known_limit": "Against 12 measured cases on GaN and SiC, ten of this method's conduction edges were within about 0.8 eV, as often high as low. MgO's was about 3 eV too low, and that of an oxide of Al and Ti 1.5 eV too high. So a change in the barrier for electrons between insulators was no better than predicting none. Where our DFT code holds a lanthanide's 4f shell in the core, it uses pslibrary's PAW files with an added f projector. That projector was set by agreement with VASP, so a repeat in VASP isn't wholly independent.", "caveats": ["The learned potential treated Er as Y. DFT has Er with its 4f shell in the core, so the edges leave out any 4f levels.", "By our own rule, a cell is partly crystallised if its cations' strongest Bragg peak is over half a perfect crystal's. Glassy ones have 0.15 to 0.4 of it, and some lie between.", "The hybrid's gaps of these glasses can miss those of real films by about 2 eV either way. Silica's is 9.9 eV against a measured 8.9 (Afanas'ev and Stesmans, 2000), and MgO's barriers on GaN are 2.3 eV for holes and 0.1 for electrons, against a measured 1.2 and 2.8 (Supardan and colleagues, 2019)."], "quench_ps": 14.1, "partly_crystallised": false, "density_g_cm3": 5.556, "optical_permittivity_zz": 3.12, "gap_ev": {"r2scan": 4.35, "hse06": 5.384, "dielectric_dependent_pbe0": 6.793, "dielectric_dependent_pbe0_with_vibrations": 6.581}, "cations": {"Al": {"anions_around": 4.385, "median_bond_angstrom": 1.781}, "Er": {"anions_around": 6.556, "median_bond_angstrom": 2.276}}, "largest_force_left_ev_angstrom": 0.014, "structure_from_learned_potential": {"lattice_angstrom": [[11.382, 0.0, 0.0], [0.0, 11.382, 0.0], [0.0, 0.0, 11.382]], "sites_fractional": [["O", 0.7785, 0.9154, 0.4309], ["Er", 0.8554, 0.0036, 0.0488], ["O", 0.5437, 0.2031, 0.8853], ["O", 0.4353, 0.8131, 0.534], ["O", 0.9897, 0.2997, 0.142], ["Er", 0.1503, 0.0372, 0.9448], ["Er", 0.6526, 0.755, 0.0412], ["Er", 0.8953, 0.1656, 0.628], ["Al", 0.4351, 0.9063, 0.2249], ["O", 0.1513, 0.957, 0.7502], ["Al", 0.2046, 0.0961, 0.686], ["O", 0.9521, 0.2729, 0.4604], ["O", 0.303, 0.6709, 0.0305], ["O", 0.8414, 0.7237, 0.5949], ["O", 0.1021, 0.1515, 0.5845], ["O", 0.0515, 0.7439, 0.3177], ["Al", 0.7044, 0.21, 0.8661], ["O", 0.658, 0.0996, 0.2972], ["Er", 0.8773, 0.687, 0.2425], ["O", 0.8429, 0.802, 0.0799], ["Al", 0.5812, 0.7211, 0.3192], ["Al", 0.3577, 0.6891, 0.4465], ["Al", 0.0667, 0.3154, 0.8303], ["O", 0.7261, 0.4606, 0.5289], ["O", 0.0673, 0.049, 0.1188], ["O", 0.4508, 0.0587, 0.1604], ["O", 0.202, 0.3621, 0.4799], ["Al", 0.3166, 0.3321, 0.8008], ["O", 0.9247, 0.3106, 0.77], ["O", 0.3554, 0.286, 0.2151], ["Er", 0.2304, 0.5258, 0.618], ["Al", 0.0411, 0.449, 0.1082], ["O", 0.1977, 0.4433, 0.156], ["O", 0.601, 0.353, 0.0914], ["O", 0.2436, 0.6471, 0.7642], ["Er", 0.5356, 0.4179, 0.9285], ["O", 0.1275, 0.1788, 0.3196], ["Al", 0.6054, 0.669, 0.8071], ["O", 0.6766, 0.6685, 0.2128], ["O", 0.5744, 0.8747, 0.2916], ["Al", 0.9587, 0.6546, 0.6644], ["O", 0.8426, 0.4891, 0.9712], ["O", 0.2308, 0.7372, 0.5317], ["O", 0.6758, 0.8765, 0.6548], ["Er", 0.3134, 0.4224, 0.3471], ["Al", 0.8099, 0.8738, 0.5725], ["Al", 0.4841, 0.1567, 0.7431], ["Al", 0.2729, 0.3193, 0.0853], ["O", 0.6996, 0.3633, 0.825], ["O", 0.0512, 0.5952, 0.5551], ["O", 0.1184, 0.1724, 0.8171], ["Er", 0.5458, 0.4314, 0.5872], ["O", 0.0051, 0.7573, 0.7705], ["Al", 0.3441, 0.8146, 0.0257], ["Al", 0.5663, 0.7654, 0.6096], ["O", 0.7438, 0.1052, 0.7587], ["O", 0.3974, 0.5434, 0.5048], ["O", 0.2524, 0.1722, 0.0424], ["Er", 0.9089, 0.6755, 0.9273], ["O", 0.6707, 0.9528, 0.9406], ["O", 0.6279, 0.6169, 0.6616], ["O", 0.9685, 0.9605, 0.9042], ["O", 0.925, 0.5005, 0.2095], ["Al", 0.6483, 0.9726, 0.3818], ["Al", 0.7896, 0.1707, 0.342], ["O", 0.8827, 0.1013, 0.2432], ["O", 0.3315, 0.1864, 0.7528], ["O", 0.7839, 0.1846, 0.9963], ["O", 0.4862, 0.8459, 0.0761], ["O", 0.5163, 0.299, 0.4163], ["Er", 0.3095, 0.8282, 0.7141], ["O", 0.3517, 0.9651, 0.3496], ["Al", 0.1142, 0.6818, 0.4423], ["Er", 0.1933, 0.686, 0.1914], ["O", 0.5429, 0.034, 0.486], ["O", 0.6239, 0.7064, 0.4674], ["Er", 0.5435, 0.2373, 0.2291], ["O", 0.4256, 0.7047, 0.3067], ["O", 0.7477, 0.1709, 0.4944], ["O", 0.063, 0.6167, 0.0554], ["Er", 0.7982, 0.352, 0.1016], ["Er", 0.4893, 0.0232, 0.9716], ["O", 0.5525, 0.237, 0.6352], ["O", 0.8365, 0.6127, 0.4047], ["Al", 0.0162, 0.1657, 0.2086], ["O", 0.5122, 0.0097, 0.7702], ["Al", 0.8396, 0.431, 0.8253], ["O", 0.2254, 0.5982, 0.3634], ["O", 0.7519, 0.311, 0.2862], ["O", 0.9139, 0.9627, 0.6464], ["O", 0.3132, 0.0094, 0.6056], ["O", 0.5579, 0.6032, 0.9369], ["Al", 0.0033, 0.9108, 0.762], ["Al", 0.7407, 0.6175, 0.5282], ["Er", 0.8608, 0.4273, 0.3915], ["Al", 0.4028, 0.9645, 0.4926], ["O", 0.7356, 0.726, 0.8667], ["Al", 0.591, 0.1835, 0.4977], ["O", 0.1827, 0.3975, 0.7578], ["Er", 0.2569, 0.0775, 0.2171], ["O", 0.9063, 0.5511, 0.7607], ["O", 0.0769, 0.4024, 0.9572], ["O", 0.3335, 0.3818, 0.9524], ["Er", 0.2086, 0.5497, 0.9226], ["Al", 0.6634, 0.9707, 0.7799], ["O", 0.2791, 0.8724, 0.1572], ["O", 0.4265, 0.422, 0.7433], ["Al", 0.1042, 0.2424, 0.461], ["O", 0.4936, 0.765, 0.7542], ["O", 0.3197, 0.9181, 0.916]]}, "structure_after_r2scan": {"lattice_angstrom": [[11.31, -0.085, -0.264], [-0.085, 11.128, -0.146], [-0.264, -0.146, 11.331]], "sites_fractional": [["O", 0.7789, 0.9076, 0.4285], ["Er", 0.8638, 0.0046, 0.0484], ["O", 0.5454, 0.2051, 0.8815], ["O", 0.4292, 0.8119, 0.5282], ["O", 0.9872, 0.3081, 0.1529], ["Er", 0.1546, 0.0279, 0.9444], ["Er", 0.6539, 0.7594, 0.037], ["Er", 0.8968, 0.1611, 0.6364], ["Al", 0.4363, 0.9263, 0.2163], ["O", 0.157, 0.9506, 0.7469], ["Al", 0.202, 0.0918, 0.6829], ["O", 0.9426, 0.2581, 0.442], ["O", 0.308, 0.6668, 0.0359], ["O", 0.8386, 0.7166, 0.6015], ["O", 0.0942, 0.1507, 0.5844], ["O", 0.0536, 0.7474, 0.317], ["Al", 0.706, 0.2112, 0.8693], ["O", 0.6525, 0.1138, 0.3193], ["Er", 0.872, 0.701, 0.2499], ["O", 0.8434, 0.8091, 0.0842], ["Al", 0.5688, 0.7171, 0.3119], ["Al", 0.3507, 0.6812, 0.4467], ["Al", 0.0736, 0.3057, 0.835], ["O", 0.7312, 0.4548, 0.5256], ["O", 0.0566, 0.0565, 0.108], ["O", 0.4566, 0.0738, 0.1522], ["O", 0.1924, 0.3622, 0.4798], ["Al", 0.319, 0.3368, 0.8005], ["O", 0.9278, 0.3078, 0.7766], ["O", 0.3452, 0.2901, 0.2089], ["Er", 0.2303, 0.5223, 0.6168], ["Al", 0.0257, 0.4594, 0.0982], ["O", 0.1964, 0.4619, 0.164], ["O", 0.6014, 0.3565, 0.0957], ["O", 0.2517, 0.6462, 0.7654], ["Er", 0.5355, 0.4181, 0.9326], ["O", 0.1293, 0.1739, 0.3189], ["Al", 0.6087, 0.6642, 0.8033], ["O", 0.6687, 0.6762, 0.2065], ["O", 0.5631, 0.8758, 0.2963], ["Al", 0.958, 0.6411, 0.6654], ["O", 0.8867, 0.4687, 0.9923], ["O", 0.2271, 0.7294, 0.5401], ["O", 0.6757, 0.8737, 0.6509], ["Er", 0.3018, 0.4198, 0.3463], ["Al", 0.8083, 0.868, 0.5723], ["Al", 0.4805, 0.1569, 0.7356], ["Al", 0.2517, 0.3317, 0.0724], ["O", 0.7077, 0.3705, 0.8467], ["O", 0.0419, 0.5818, 0.5491], ["O", 0.1092, 0.1569, 0.8143], ["Er", 0.5447, 0.4292, 0.5837], ["O", 0.02, 0.7498, 0.7632], ["Al", 0.3458, 0.8136, 0.0238], ["Al", 0.5617, 0.7613, 0.6049], ["O", 0.7465, 0.104, 0.7622], ["O", 0.3923, 0.537, 0.5085], ["O", 0.2479, 0.174, 0.0326], ["Er", 0.9231, 0.7088, 0.9263], ["O", 0.6682, 0.9507, 0.9373], ["O", 0.6259, 0.6109, 0.6569], ["O", 0.9731, 0.929, 0.9062], ["O", 0.9312, 0.5189, 0.2185], ["Al", 0.6478, 0.9743, 0.3878], ["Al", 0.8015, 0.182, 0.3568], ["O", 0.8738, 0.1033, 0.2408], ["O", 0.3279, 0.1868, 0.7522], ["O", 0.7853, 0.1818, 0.0016], ["O", 0.4903, 0.8534, 0.0742], ["O", 0.5125, 0.3034, 0.417], ["Er", 0.3133, 0.8269, 0.7112], ["O", 0.3552, 0.9851, 0.3415], ["Al", 0.1073, 0.6783, 0.4432], ["Er", 0.1981, 0.6746, 0.1926], ["O", 0.5451, 0.0298, 0.4941], ["O", 0.6132, 0.6995, 0.463], ["Er", 0.5396, 0.2474, 0.2316], ["O", 0.4126, 0.6852, 0.3041], ["O", 0.7521, 0.1704, 0.5087], ["O", 0.0684, 0.6231, 0.0409], ["Er", 0.7957, 0.3473, 0.1101], ["Er", 0.4909, 0.0245, 0.9647], ["O", 0.5523, 0.2374, 0.6324], ["O", 0.8246, 0.6207, 0.4019], ["Al", 0.0101, 0.1682, 0.2102], ["O", 0.5076, 0.0072, 0.7643], ["Al", 0.8527, 0.4296, 0.8426], ["O", 0.2165, 0.5936, 0.3688], ["O", 0.7556, 0.3209, 0.2928], ["O", 0.9153, 0.9613, 0.6477], ["O", 0.308, 0.0094, 0.5978], ["O", 0.5629, 0.6048, 0.9349], ["Al", 0.0103, 0.9038, 0.7569], ["Al", 0.7335, 0.6133, 0.5243], ["Er", 0.874, 0.4399, 0.3926], ["Al", 0.4002, 0.9669, 0.4884], ["O", 0.7427, 0.7212, 0.8681], ["Al", 0.5947, 0.1836, 0.493], ["O", 0.1795, 0.396, 0.7586], ["Er", 0.2596, 0.0948, 0.2093], ["O", 0.9146, 0.5516, 0.7777], ["O", 0.1087, 0.3795, 0.973], ["O", 0.3387, 0.3905, 0.9526], ["Er", 0.2075, 0.5549, 0.9186], ["Al", 0.6598, 0.9691, 0.777], ["O", 0.2803, 0.8843, 0.1469], ["O", 0.4297, 0.4214, 0.7405], ["Al", 0.0976, 0.2359, 0.4588], ["O", 0.4973, 0.7626, 0.7498], ["O", 0.3235, 0.9147, 0.91]]}, "run_times": ["r²SCAN and HSE06 on the channel's crystal in our DFT code (4 atoms): 11 s on 16 vCPUs (Intel Xeon).", "melt, quench and vibrations of the glass with PET-MAD, 6 runs (110 atoms): 2,093 to 2,158 s each on 4 vCPUs (AMD EPYC).", "r²SCAN relaxation of the glass in our DFT code, 6 runs (110 atoms): 193 to 524 s each on 16 vCPUs (AMD EPYC, Intel Xeon).", "levels of the glass in our DFT code, once with HSE06 and twice with dielectric-dependent PBE0, 6 runs (110 atoms): 209 to 415 s each on 16 vCPUs (AMD EPYC, Intel Xeon).", "melt and quench of the insulator on the channel with PET-MAD, 10 runs (297 atoms): 701 to 1,843 s each on 16 vCPUs (AMD EPYC, Intel Xeon).", "r²SCAN relaxation of the stack in our DFT code, 10 runs (387 atoms): 411 to 1,306 s each on 16 vCPUs (Intel Xeon)."]}